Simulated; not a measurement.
{"formula": "Ba2InGa3", "space_group": "Fmmm", "property": "optical response and colour of a metal", "method": {"name": "r²SCAN", "program": "dft", "known_error": "In our tests on 21 metals, its reflectance near 633 nm missed the measured one by 4 percentage points in the median, but by 19 to 28 in copper, TiN and AuAl₂, and in an earlier test by 38 in VN."}, "notes": ["The spectrum is that of independent particles, without local fields or spin–orbit coupling. The free electrons' damping isn't calculated, but taken as 0.1 eV. The transitions between bands are smeared by 0.1 eV, and their lifetimes, which would smooth peaks and dips, are left out.", "A reflectance is a flat surface's at normal incidence, and the colour is that of its mirror reflection in daylight. They and ε are means over polarisations. The film is free-standing and has that mean ε, and the sunlight is AM1.5G. The sphere is far smaller than the wavelength, and a value for a range is a mean over photon energy. The dip is the lowest clear local minimum from 390 to 750 nm, and its place is only rough.", "The lowest plasmon is taken as the first energy at which ε₁ rises through zero with an ε₂ under 2, or under 5 if that zero is sharp. The strongest peak of energy loss can lie far higher. Over 8 eV ε₁ often grazes zero, so the plasmon can be many eV wide, and another zero could have counted. Its energy hasn't been tested against measurement."], "structure": {"cell": {"a": 9.078, "b": 10.37, "c": 15.694}, "sites": [["Ba", "8f", 0.25, 0.25, 0.25], ["Ba", "8h", 0, 0.2499, 0], ["In", "8i", 0, 0, 0.1666], ["Ga", "8i", 0, 0, 0.3394], ["Ga", "16n", 0.2412, 0, 0.4195]], "relaxed_in": "r²SCAN", "starting_structure": "a calculated one from the Alexandria database"}, "values": {"unscreened_plasma_energy_of_free_electrons_eV": 2.79, "least_unscreened_plasma_energy_over_polarisations_eV": 1.61, "polarisation_of_plasmon_and_onset": "along a", "lowest_plasmon_eV": 10.18, "interband_onset_eV": null, "reflectance_percent": {"450 nm": 45, "550 nm": 31, "633 nm": 31, "650 nm": 38}, "permittivity_at_633_nm": {"ε1": 1.4, "ε2": 5.7}, "dip_in_reflectance": {"wavelength_nm": 610, "reflectance_percent": 26}, "interband_ε2": {"0.5 eV": 24, "0.75 eV": 20, "1 eV": 20, "1.25 eV": 27, "1.5 eV": 17, "2 eV": 5.5, "3 eV": 12, "5 eV": 7.9}, "colour_CIELAB": {"L*": 63, "a*": 1, "b*": -16, "C*": 16}, "sunlight_absorbed_by_an_opaque_piece_percent": 53, "daylight_through_a_10_nm_film_percent": 47, "width_of_hyperbolic_range_eV": 0.0, "absorption_of_a_small_sphere_in_water_um2_per_um3": {"400 to 700 nm": 15, "700 to 1350 nm": 5.9}, "mean_interband_ε2_from_800_to_2500_nm": 22}, "ground_state": {"method": "r²SCAN", "program": "dft", "energy_above_hull_meV_per_atom": 25, "magnetic_order": "none"}, "notes_on_the_results": {"notes": ["The free electrons' plasma energy is 2.79 eV (3.2 along a, 1.6 along b and 3.2 along c). The plasmon is given for light polarised along a, where the crystal conducts best. That polarisation's ε₁ first rises through zero at 0.80 eV, but with an ε₂ of 28 that is too damped to count as a plasmon. The lowest zero that is sharp, or has little loss, is the plasmon at 10.18 eV.", "Up to 8 eV, the mean ε₂ of the transitions between bands has local peaks of 28 at 1.2 eV and 15 at 2.7 eV. For light polarised along a, the ε₂ of the transitions between bands is already over 1 at 0.3 eV, the lowest energy that is looked at, so no onset is given. A clear window, in which it stays under 1 just above the plasmon, is looked for only where the plasmon lies under 5 eV.", "At 633 nm, depending on the polarisation, it reflects 32% along a, 29% along b and 32% along c, a contrast of 3 points.", "Between 0.5 and 5 eV, a small sphere of it in water absorbs with its most prominent peak at 1.89 eV, where its cross-section for each volume is 28 μm² per μm³ and ε is −2.7 + 5.6i for the polarisation that absorbs most. By 5 eV that cross-section has risen further, to 79. The sphere's plasmon needs ε₁ near −3.5 and a small ε₂.", "From 2.73 eV to 4.95 eV, ε₁ is negative for one polarisation and positive for another, and that is the widest of several such stretches. But to count as hyperbolic it has to be larger in size than ε₂ in both, and no such range is 0.05 eV wide. Within that stretch it comes nearest at 3.72 eV, where ε is −4.9 + 7.7i along a, 7.8 + 8.8i along b and −4.7 + 7.8i along c."]}, "run_times": {"this_property": ["r²SCAN single point with independent-particle optics (12 atoms, 189 k-points, 193 bands, k·p interpolation between the k-points): 5.2 min on 4 vCPUs (Intel Xeon)."]}}